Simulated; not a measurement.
{"formula": "La3NiAlS7", "space_group": "P6_3", "property": "a calculation that gave no result", "of": {"calculation": "a search for hops corrected by DFT", "settings": {"ion": "S", "by": "vacancy", "directions": 3}}, "method": {"name": "a search for hops corrected by DFT, for the crystal as relaxed in r²SCAN", "program": "UPET 0.3.1, and the DFT code"}, "notes": ["The remaining notes are on the crystal's structure and ground state.", "r²SCAN can choose the wrong magnetic order, or give one to a crystal that really has none."], "caution": "The crystal's structure or ground state is in some doubt; see the notes after the results.", "structure": {"cell": {"a": 10.134, "c": 6.13}, "sites": [["La", "6c", 0.1439, 0.3736, 0], ["Ni", "2a", 0, 0, 0.3053], ["Al", "2b", "1/3", "2/3", 0.4229], ["S", "2b", "1/3", "2/3", 0.7846], ["S", "6c", 0.0875, 0.2227, 0.5644], ["S", "6c", 0.0999, 0.579, 0.2793]], "relaxed_in": "r²SCAN", "starting_structure": "a calculated one from the Materials Project"}, "ground_state": {"method": "r²SCAN", "program": "dft", "energy_above_hull_meV_per_atom": 0, "magnetic_order": "antiferromagnetic"}, "notes_on_the_results": {"notes": ["No barrier is given for S by vacancies in all three directions, since one candidate hop's saddle wasn't reached or wasn't sought, and the learned potential's rough energy halfway along it, 1.61 eV in this supercell, leaves open that this hop gives a lower path, once 0.37 eV is allowed for that energy's error. The search ran in the learned potential PET-OMat, in a supercell of 48 atoms that repeats every 10.1 Å, with the crystal's lattice held. The vacancy is made by removing S²⁻, against a uniform background charge. As the potential relaxes it in this supercell, without DFT, the vacancy is lowest at S2. It is 0.25 eV higher at S3 (1 atom of Al has moved 1.1 Å) and 1.68 eV higher at S1. In r²SCAN, S3 is the lowest, and S2 is 0.33 eV higher. Energies are counted from the vacancy's lowest form, and the potential's values, in the same supercell, are in brackets. Those values and all of the potential's other figures below come from structures that the potential relaxed and DFT didn't. The potential's figures are counted from its own lowest form, which it puts 0.25 eV below the one that is lowest in r²SCAN. The vacancy's hops calculated in r²SCAN are one from S3 to S3, of 3.59 Å in the ab plane, with its saddle at 0.94 eV (1.01); one from S3 to S2, of 3.66 Å, at 0.95 eV (1.08); one from S3 to S2, of 3.96 Å, at 1.06 eV (1.11); one from S2 to S2, of 3.64 Å, at 1.43 eV (0.87); one from S3 to S3, of 3.58 Å, at 1.46 eV (1.77); another from S2 to S2, of 3.64 Å, at 1.49 eV (1.03); one from S3 to S2, of 3.63 Å along ⟨1 −1 1⟩, at 1.77 eV (1.41). The potential's own energies, on structures that it relaxed and DFT didn't, give 1.08 eV in this supercell. Taken as they stand, DFT's give a path in all three directions at 1.43 eV. That figure is at best an upper limit, and doesn't count as a value. In the supercell the potential has 0.87 eV for the saddle that limits its own easiest path, and on the same structures, with no atom moved, a second potential, MACE-MPA-0, has 0.73 eV.", "The remaining notes are on the crystal's structure and ground state.", "Without a U, the gap in r²SCAN of a compound with moments on an open d shell can be several times too narrow."]}, "run_times": {"this_calculation": ["The learned potential PET-OMat, relaxations and nudged elastic bands for a vacancy's hops, then single points of the smaller cell in MACE-MPA-0 (47 atoms, at least 9 paths, minima and saddles relaxed again with 287 atoms): 14 min on 16 vCPUs (AMD EPYC).", "The learned potential PET-OMat, finite-difference Hessian to precondition DFT's steps, 9 runs (47 atoms): 16 to 35 s each on 4 vCPUs, summing to 3.9 min.", "r²SCAN single point, 49 runs (47 atoms, 1 k-point, spin-polarised, charged cell): 28 to 83 s each on 4 vCPUs (AMD EPYC), summing to 33 min.", "Together these used 6.2 vCPU-hours."]}}